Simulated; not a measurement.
{"formula": "Mn2Sb", "space_group": "P4/nmm", "property": "relaxed structure and ground state", "method": {"name": "r²SCANh", "program": "dft", "in_general": "The crystal is relaxed with density functional theory in a plane-wave PAW code, using r²SCANh, a hybrid of r²SCAN with a tenth of exact exchange, with spin. DFT starts from a learned potential's guess (PET-MAD or PET-OMat) where that lies near the starting structure, and from the starting structure too where the guess goes far. A few collinear magnetic orders are tried wherever a moment survives, and the relaxation keeps the starting symmetry unless such an order lowers it. All this is at 0 K, for perfectly ordered crystals, without zero-point energy, spin–orbit coupling, a Hubbard U or long-range dispersion forces. Here r²SCAN relaxes each crystal first and searches its magnetic orders. r²SCANh then relaxes it again on a coarser k-mesh, and its energy is corrected to the usual mesh by the change that r²SCAN shows between the two. That leaves an error of about 2 meV per atom in an insulator, and up to 20 in a metal. Where both functionals give a crystal no moments and a gap of over 0.15 eV, and r²SCAN shows that the coarser mesh displaces its structure, that is corrected in the same way.", "caveats": ["In a magnetic alloy or element, r²SCANh has several states of the d orbitals, and one of lower symmetry may lie below this one. In our tests in HSE06 one did in four of eight such metals, by 0.04 to 0.21 eV per atom. Opposed spins can themselves lower the symmetry and reach such a state, so the difference between the two orders may be off by as much."]}, "notes": ["In a magnetic alloy or element, r²SCANh has several states of the d orbitals, and one of lower symmetry may lie below this one. In our tests in HSE06 one did in four of eight such metals, by 0.04 to 0.21 eV per atom. Opposed spins can themselves lower the symmetry and reach such a state, so the difference between the two orders may be off by as much.", "r²SCANh began from r²SCAN's result, and ran on a coarser k-mesh. Its energy is corrected to the usual mesh by the change that r²SCAN shows between the two, which in a metal leaves it uncertain by 5 to 20 meV per atom."], "structure": {"origin_choice": 2, "cell": {"a": 4.274, "c": 6.512}, "sites": [["Mn", "2a", 0.75, 0.25, 0], ["Mn", "2c", 0.25, 0.25, 0.2958], ["Sb", "2c", 0.25, 0.25, 0.7267]], "relaxed_in": "r²SCANh", "starting_structure": "a measured one from the Crystallography Open Database", "before_relaxation": {"space_group": "P4/nmm", "origin_choice": 2, "cell": {"a": 4.078, "c": 6.557}, "sites": [["Mn", "2a", 0.75, 0.25, 0], ["Mn", "2c", 0.25, 0.25, 0.2897], ["Sb", "2c", 0.25, 0.25, 0.7207]]}}, "values": {"volume_Å3_per_atom": 19.82, "density_g_per_cm3": 6.47, "formation_energy_eV_per_atom": -0.209, "band_gap_eV": 0.0, "magnetic_order": "ferrimagnetic", "net_spin_moment_μB_per_formula_unit": 0.89, "largest_atomic_spin_moment_μB": 4.49}, "measured": ["Measured at an unlisted temperature: a = 4.078 Å and c = 6.557 Å (Zeitschrift für Kristallographie 171, 23, 1985; COD 9008320). The relaxed volume is 9.1% larger. In the measured cell, the relaxed fractional coordinates put every atom within 0.04 Å of its measured place."], "notes_on_the_results": {"notes": ["Relaxed Mn₂Sb: space group P4/nmm, 6 atoms in the primitive cell, 19.82 Å³ per atom, 6.47 g/cm³", "Neighbours: Mn1 has 4 Sb at 2.78 Å and 8 Mn (4 at 2.88 and 4 at 3.02 Å) [cuboctahedron]. Mn2 has 5 Sb (1 at 2.81 and 4 at 3.03 Å) and 4 Mn at 2.88 Å. Sb has 9 Mn (4 at 2.78, 1 at 2.81 and 4 at 3.03 Å).", "Formation energy: −0.209 eV per atom, from antiferromagnetic δ-Mn (space group Im-3m, not its usual form) and rhombohedral Sb (space group R-3m).", "Magnetism: undecided, since the lowest states are too close to rank with confidence. One has opposed spins and no net moment, and the results here are for another, which is ferrimagnetic, with a net moment of 0.89 μB per formula unit (μ₀M = 0.175 T). That doubt is from r²SCAN's search. Spins are opposed in all of the Mn1–Mn2 pairs at 2.88 Å and in none of the Mn1–Mn1 pairs at 3.02 Å. The moments within atomic spheres, whose radii are about 0.4 of each atom's shortest bond and so grow with it, are Mn1 −3.85, Mn2 4.49, Sb 0.05 μB. r²SCAN searched the magnetic orders from 20 collinear starts, and its best with opposed spins was then relaxed in r²SCANh, as were parallel spins. In r²SCANh it lies 63 meV per Mn below them, give or take 30 on these k-meshes. In r²SCAN itself, the best order with opposed spins lies 70 meV per Mn below parallel spins.", "r²SCAN had relaxed the crystal to 18.84 Å³ per atom.", "Band gap (r²SCANh): none, so it is a metal. The run keeps the crystal's symmetry, so it would miss a gap that needs orbitals or charges to order."]}, "run_times": {"this_calculation": ["r²SCAN single point, 24 runs (spin-polarised): from 5 s (6 atoms, 108 k-points) to 18 s (6 atoms, 720 k-points) on 4 vCPUs (AMD EPYC), summing to 3.7 min.", "r²SCAN single point, 6 runs (12 atoms, spin-polarised): from 7 s (392 k-points) to 13 s (144 k-points, light settings) on 16 vCPUs (AMD EPYC), summing to 61 s.", "r²SCAN relaxation, 5 runs (spin-polarised): from 7 s (6 atoms, 384 k-points, 7 steps) to 43 s (12 atoms, 168 k-points, 8 steps) on 16 vCPUs, summing to 78 s.", "r²SCANh single point, 4 runs (6 atoms, 108 k-points, spin-polarised): 64 s to 4.2 min each on 16 vCPUs, summing to 7.6 min.", "r²SCANh single point, with its SCF unconverged (6 atoms, 108 k-points, spin-polarised): 31 s on 16 vCPUs (AMD EPYC).", "r²SCANh relaxation, 2 runs (6 atoms, 108 k-points, spin-polarised): 4.2 min (5 steps) and 7.2 min (7 steps) on 16 vCPUs (Intel Xeon).", "Together these used 6.1 vCPU-hours."]}}